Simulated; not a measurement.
{"material": "amorphous C₅₈H₃₇Si₅ at 2.459 g/cm³", "family": "covalent amorphous films", "design": {"base": "C", "second": "Si", "second_percent": 5, "third": "H", "third_percent": 37, "fourth": null, "fourth_percent": 0, "packing": 98}, "nominal_atomic_percent": {"C": 58.0, "H": 37.0, "Si": 5.0}, "method": "Learned potentials (NEPs) cooled 6 melts of about 135 atoms (starting temperature 4000 K) at 8.8 to 35 K/ps, at the design's density. Of several coolings of each, the amorphous one of lowest energy was annealed by the learned potential PET-MAD. The amorphous ones were 6 from NEP89. r²SCAN+rVV10 then relaxed each glass's atoms at 0 K. Springs hindered gas molecules from forming while it was hot, and where there is Si they also hinder any O from bonding to C or H. The density is an input. So fast a quench leaves far more dangling bonds than a real film has, and the composition may really crystallise or unmix. VASP then calculated the cells in r²SCAN+rVV10 at one k-point, without spin. A cell counts as relaxed if no force is over 0.15 eV/Å. A learned potential proposes how the ions follow a strain or a field, and directions in which it slides are pinned. That can leave one cell's modulus a fifth too high. The moduli are Voigt's averages, an upper bound. Neighbours are counted within 0.4 Å of the sum of their covalent radii but not across four-membered rings, and their means are over the atoms other than hydrogen. The mean bond length averages each kind of bond's median, and leaves out bonds to hydrogen. The formation energy is from the elements' crystals and molecules, whose runs had their own cutoff and k-meshes, with no correction. The electrons' responses are plain r²SCAN's. The spectrum is of independent electrons on a finer mesh, with the empty bands raised by HSE06's shift. The index is at 633 nm, from ε∞ in a finite field, with that spectrum's dispersion. A defect's absorption can pull a cell's index below √ε∞.", "check_against_measurements": {"summary": "Against measurements on deposited films, at their measured densities, this method's mean error, and its root-mean-square error in a change, were: Young's modulus 15% high and 31% (9 cases, and 4 with no value); index 31% high and 76% (10 cases, and 7 with no value); dielectric constant κ 4% low and 23% (13 cases, and 1 with no value). Over amorphous materials of all sorts, they were 1% high and 2% for 50 bond lengths, and 1% high and 13% for 53 coordination numbers. The index did no better than predicting no change. No formation energy or thermal conductivity was compared.", "properties": {"Young's modulus": {"bar": "missed, with an error in a change of 31%, against a bar of 22% and 143% for predicting no change", "least_change_taken_as_resolved": "37%"}, "dielectric constant κ": {"bar": "missed, with an error in a change of 23%, against a bar of 15% and 40% for predicting no change", "least_change_taken_as_resolved": "27%"}, "mean bond length": {"bar": "missed, with an error in a change of 2.7% among films, against a bar of 2% and 22% for predicting no change", "least_change_taken_as_resolved": "4%"}, "mean coordination number": {"bar": "missed, with an error in a change of 13% (15% among films), against a bar of 10% and 69% for predicting no change", "least_change_taken_as_resolved": "17%"}}, "failed": {"refractive index": "an error in a change of 76%, against a bar of 3.5% and 18% for predicting no change"}}, "density_g_per_cm3": {"mean": 2.459, "standard_error": 0.0, "cells": 6}, "youngs_modulus_gpa": {"mean": 291.658, "standard_error": 7.242, "cells": 6}, "mean_coordination": {"mean": 3.732, "standard_error": 0.017, "cells": 6}, "mean_bond_length_angstrom": {"mean": 1.578, "standard_error": 0.003, "cells": 6}, "formation_energy_ev_per_atom": {"mean": 0.283, "standard_error": 0.005, "cells": 6}, "pressure_gpa": {"mean": 19.45, "standard_error": 1.072, "cells": 6}, "reuss_lower_bound_on_youngs_modulus_gpa": 272.2, "neighbours": {"C": {"C": {"number": 2.804, "median_distance_angstrom": 1.499}, "H": {"number": 0.611, "median_distance_angstrom": 1.084}, "Si": {"number": 0.266, "median_distance_angstrom": 1.895}}, "H": {"C": {"number": 0.957, "median_distance_angstrom": 1.084}, "Si": {"number": 0.053, "median_distance_angstrom": 1.483}}, "Si": {"C": {"number": 3.049, "median_distance_angstrom": 1.895}, "H": {"number": 0.39, "median_distance_angstrom": 1.483}, "Si": {"number": 0.878, "median_distance_angstrom": 2.278}}}, "notes_on_the_results": {"remarks": ["Cell 1 gave no response to a field. Its ε∞ was very uneven or far too large, as a level in the gap can make it, and is left out.", "Cell 2 gave no response to a field. Its gap in r²SCAN is under 0.25 eV, which is too narrow for a finite field.", "Cell 3 gave no response to a field. Its gap in r²SCAN is under 0.25 eV, which is too narrow for a finite field.", "Cell 4 gave no response to a field. Its gap in r²SCAN is under 0.25 eV, which is too narrow for a finite field.", "HSE06's highest filled and lowest empty levels at Γ, which may be a defect's, lie 0.57, 0.30, 0.37, 0.31 eV apart in the cells. It puts the six levels on each side of the gap 0.63 eV further apart, on average, than r²SCAN does."]}, "run_times": ["melt and quenches on learned NEPs in LAMMPS, and an anneal on PET-MAD-S 1.6, 6 runs (134 to 136 atoms): 8,979 to 10,119 s each on 4 vCPUs (AMD EPYC).", "r²SCAN+rVV10 relaxation in VASP, 6 runs (134 to 136 atoms): 430 to 1,567 s each on 16 vCPUs (AMD EPYC, Intel Xeon).", "r²SCAN response to a field in VASP (135 atoms): 925 s on 16 vCPUs (Intel Xeon).", "r²SCAN+rVV10 force constants in VASP (135 atoms): 558 s on 16 vCPUs (Intel Xeon).", "r²SCAN+rVV10 elastic constants in VASP, 6 runs (134 to 136 atoms): 525 to 1,120 s each on 16 vCPUs (AMD EPYC, Intel Xeon).", "HSE06 levels in VASP, 4 runs (134 to 136 atoms): 105 to 432 s each on 16 vCPUs (AMD EPYC, Intel Xeon).", "r²SCAN optical spectrum in VASP, 4 runs (134 to 136 atoms): 303 to 414 s each on 16 vCPUs (AMD EPYC, Intel Xeon).", "r²SCAN response to a field in VASP, with no result, 3 runs: 42 to 67 s each on 16 vCPUs (AMD EPYC, Intel Xeon)."]}